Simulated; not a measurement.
{"title": "Diffusion of Mo through OsAl, by Os vacancies", "series": ["Guests in OsAl, on the Os site", "Mo in intermetallic compounds, on a host atom's site"], "method": "Plane-wave PAW DFT in our DFT code, in a neutral periodic cell of the ideal crystal, of fixed size, at 0 K, with no zero-point energy or spin–orbit coupling. The learned potential PET-MAD-S 1.6 proposed starting structures, and gives none of the values. r²SCAN relaxed them with quicker settings: a 2×2×2 k-mesh, a smearing of 0.2 eV, coarser grids, larger cores for a host's late metals, and plane waves that fade out around 390 eV. r²SCAN's energies are single points at those structures, on a 5×5×5 mesh (interpolated from a coarser one) with that cutoff at 570 eV and a search for lower electronic and magnetic states, and are extrapolated from a smearing of 0.1 eV to none. PBEsol, RPBE and optB86b-vdW gave single points on the coarse mesh, with spin only where r²SCAN has moments and with those structures stretched to each one's own lattice, and take r²SCAN's correction for the mesh.", "search": "The potential found 8 forms and tried 60 paths between them. r²SCAN then made 12 relaxations, screened the saddles that could matter by single points, and made 8 climbing-image elastic bands, from bent starts. No saddle's vibrations were calculated. The search allows one vacancy, within 5.4 Å of the guest, and at most one host atom on a wrong site, so it leaves out clusters of vacancies. This is diffusion through the perfect lattice, while in a real film grain boundaries are often much faster.", "definitions": "The migration barrier is the highest saddle of the lowest path found on which the guest can travel without end, over the defect's lowest form. The pair has to travel as a whole, so the vacancy must also get round the guest, or leave it and come back. A binding energy is positive where the two attract. The activation energies are the highest saddle over the lone guest on its site, with and without the cost of making the vacancy, and hold at low temperature while few guests are paired. But where a vacancy costs less than the binding energy, most guests on these sites are paired in equilibrium, so the one with equilibrium vacancies counts from the pair, and equals the migration barrier. Clusters aren't allowed for. A guest that prefers another sort of site has to pay that difference too. A removed host atom goes to a reservoir at either of two limits. Each is where the host meets that pure element (hexagonal close-packed Os; face-centred cubic Al) or, if that comes first, where the other element's vacancies cost nothing. Each method has its own limits, which are named as in r²SCAN. These are outer bounds, which ignore antisites, the host's other compounds and any that the guest would form. A relaxation volume is by how much the defect would swell a free crystal, and directions are on the conventional cell's three axes.", "known_errors": "Against measurements, the main method's activation energies with equilibrium vacancies, taken at a pure element's chemical potential or midway between the two and not at these records' narrower limits, were 51% off on average (2.25 eV, and at worst 101% too high, for Mo in MoSi₂) for 10 cases in TiC, ZrC, NbC, NiAl, MoSi₂, TiSi₂, CoSi₂ and TiN, and 9 were too high. That misses our mark for the values. The other functionals erred alike. The cell's size and the search's limits explain a part. The rest, which wasn't tested, is probably that real samples are off stoichiometry, and diffuse by clusters of defects or along boundaries. So diffusion in a real film may be many decades faster. The barrier wasn't checked apart from the other terms. In tests, a final mesh 1.6 times as dense moved 9 barriers by 0.01 eV on average (0.4% of their size, and 0.03 eV at most), and 21 vacancies' formation energies by 0.03 eV on average (1.4% of their size, and 0.13 eV at most). Cells of twice the size moved 14 barriers by 0.09 eV on average (3.0% of their size, and 0.39 eV at most), and 12 vacancies' formation energies by 0.07 eV on average (2.3% of their size, and 0.29 eV at most). VASP in our DFT code's place moved 7 barriers by 0.01 eV on average (0.3% of their size, and 0.02 eV at most), and 4 vacancies' formation energies by 0.01 eV on average (0.3% of their size, and 0.02 eV at most). The search can miss a lower path or form. Of 53 routes that a test searched again, twice as hard and with other potentials, 4 ended with a saddle or a resting form over 0.1 eV lower, and 2 with one that much higher, by up to 23% of the barrier. Binding energies are less sure in proportion. The denser mesh moved 7 of them by 0.03 eV on average (9% of their size, and 0.06 eV at most), and the larger cells moved 10 by 0.04 eV (10%, and 0.14 eV at most).", "doubts": ["Some of these results are doubtful; see the notes after them."], "host": {"name": "OsAl", "structure": "CsCl type", "space_group": "Pm-3m (221)", "r²SCAN lattice constants, Å": [2.998, 2.998, 2.998], "r²SCAN bulk modulus, GPa": 253, "supercell": "108 sites, at least 12.72 Å from their images", "formation energy, eV per atom": {"r²SCAN": -0.44, "PBEsol": -0.35, "RPBE": -0.36, "optB86b-vdW": -0.37}, "r²SCAN mean Bader charges, e": {"Os": -2.29, "Al": 2.29}, "r²SCAN chemical potentials, in eV from the pure elements'": {"Os-rich": {"Os": 0.0, "Al": -0.89}, "Al-rich": {"Os": -0.89, "Al": 0.0}}}, "values": {"migration barrier, eV": {"PBEsol": 3.21, "RPBE": 2.95, "optB86b-vdW": 2.99}, "vacancy's formation energy, eV": {"against pure Os": {"r²SCAN": 1.46, "PBEsol": 1.39, "RPBE": 1.25, "optB86b-vdW": 1.36}, "Os-rich": {"r²SCAN": 1.46, "PBEsol": 1.39, "RPBE": 1.25, "optB86b-vdW": 1.36}, "Al-rich": {"r²SCAN": 0.57, "PBEsol": 0.69, "RPBE": 0.53}}, "activation energy with equilibrium vacancies, eV": {"Os-rich": {"PBEsol": 4.17, "RPBE": 3.78, "optB86b-vdW": 3.96}, "Al-rich": {"PBEsol": 3.47, "RPBE": 3.06, "optB86b-vdW": 3.22}}, "r²SCAN binding energy of a pair 5.19 Å apart, partly with the quicker settings, eV": 0.12, "the path's highest hop that moves the guest": {"in which": "an atom of Al moves 2.58 Å and the guest moves 2.3 Å", "its top over the lowest pair, eV": {"r²SCAN": 2.13, "PBEsol": 2.0, "RPBE": 1.87, "optB86b-vdW": 1.92}}, "directions": "That barrier is for travel in all three dimensions."}, "rates": {"about": "Each is log₁₀ of a rate in s⁻¹, as ν exp(−E/kT) with that functional's energy. ν is 2.7 THz, the frequency in a sine-shaped well of the limiting hop's r²SCAN height, length and mass. That leaves out the entropy and the number of equivalent hops, which can add two or more decades, and an error of 0.1 eV is 0.75 decades at 400 °C.", "one pair's passages over the highest saddle": {"100 °C": {"r²SCAN": -31.7, "PBEsol": -30.9, "RPBE": -27.5, "optB86b-vdW": -28.0}, "400 °C": {"r²SCAN": -12.0, "PBEsol": -11.6, "RPBE": -9.7, "optB86b-vdW": -10.0}, "800 °C": {"r²SCAN": -2.9, "PBEsol": -2.6, "RPBE": -1.4, "optB86b-vdW": -1.6}}}, "the lowest form, in r²SCAN": {"form": "The guest is on a site of Al, 0.12 Å from its centre. Empty or shared site: Os (2.5 Å from the guest). An atom of Al (2.7 Å from the guest) stands on a site of Os.", "guest's nearest atoms' distances, Å": {"Os": [2.53, 2.55, 2.56, 2.64, 2.66, 2.66], "Al": [2.71, 2.92, 2.93, 2.96, 3.07, 3.12, 3.12]}, "guest's Bader charge, e": 0.75, "guest's Bader volume, Å³": 13.9, "guest's moment, μB": 0.0, "relaxation volume, Å³": 2.8, "atoms around the guest (x y z from it, Å)": "Os 1.55 1.42 -1.42; Os -1.44 -1.58 -1.40; Os -1.44 1.39 1.59; Os 1.49 -1.54 1.55; Os 1.57 -1.58 -1.45; Os 1.57 1.45 1.58; Al -1.49 -1.60 1.60; Al 0.03 -0.05 -2.92; Al 0.03 2.93 0.06; Al -2.96 0.02 -0.02; Al 3.07 -0.08 0.08; Al 0.12 -0.02 3.12; Al 0.12 -3.12 0.02"}, "the highest saddle, in r²SCAN": {"on a hop in which": "an atom of Os moves 3.1 Å", "that atom's nearest atoms' distances, Å": {"Al": [2.41, 2.41, 2.41, 2.41]}, "guest's nearest atoms' distances, Å": {"Os": [2.56, 2.73, 2.74, 3.12, 3.13, 3.32], "Al": [2.57, 2.66, 2.67, 2.71, 2.77, 2.79, 2.79]}, "guest's Bader charge, e": -0.1, "guest's Bader volume, Å³": 16.4, "guest's moment, μB": 0.0, "relaxation volume, Å³": 5.7, "atoms around the guest (x y z from it, Å)": "Os 0.16 2.55 0.15; Al -1.50 1.44 -1.51; Al 1.40 -1.72 1.40; Al -1.45 1.34 1.78; Al 1.80 1.33 -1.46; Al -1.40 -1.84 -1.41; Os -2.72 -0.21 0.11; Os 0.13 -0.21 -2.73; Al 1.79 1.17 1.77; Al -1.38 -1.79 1.63; Al 1.64 -1.79 -1.39; Os 0.14 -0.29 3.10; Os 3.11 -0.29 0.13; Os 0.10 -3.32 0.08"}, "path": {"about": "Energies here are r²SCAN's with the quicker settings, over form A, which is the lowest with the final ones. These hops can be repeated without end, and each round advances the guest by 2.12 Å along [1 -1 0] on average.", "forms": {"A": {"energy, eV": 0.0, "form": "The guest is on a site of Al, 0.12 Å from its centre. Empty or shared site: Os (2.5 Å from the guest). An atom of Al (2.7 Å from the guest) stands on a site of Os."}, "B": {"energy, eV": 0.48, "form": "The guest is on a site of Os, 0.23 Å from its centre. Empty site: Os (4.0 Å from the guest)."}, "C": {"energy, eV": 0.51, "form": "The guest is on a site of Os, 0.33 Å from its centre. Empty site: Os (4.9 Å from the guest)."}}, "hops": [{"from": "A", "to": "B", "in which": "an atom of Al moves 2.58 Å and the guest moves 2.3 Å", "top, eV": 2.14}, {"from": "B", "to": "C", "in which": "an atom of Os moves 3.1 Å", "top, eV": 3.32}, {"from": "C", "to": "B", "in which": "an atom of Os moves 3.1 Å", "top, eV": 3.32}, {"from": "B", "to": "A", "in which": "an atom of Al moves 2.58 Å and the guest moves 2.3 Å", "top, eV": 2.14}, {"from": "A", "to": "A", "in which": "an atom of Al moves 2.51 Å and an atom of Al moves 2.51 Å", "top, eV": 1.58}]}, "notes_on_the_results": {"doubts": ["A host atom's hop limits the path, and atoms can take wrong sites well under its top. Cycles with two host atoms on wrong sites weren't tried, so the barrier is an upper bound.", "The host's atoms are arranged otherwise in the lowest pair than round the lone vacancy. The other methods take r²SCAN's choice for each, which may itself make their binding energies differ."]}, "run_times": ["r²SCAN relaxation of the perfect supercell, in our DFT code (108 atoms): 31 s on 16 vCPUs (AMD EPYC).", "r²SCAN single points at the full cutoff, on the fine mesh with a search for lower electronic states, and on the coarse mesh, in our DFT code, 7 runs (107 to 108 atoms): 37 to 53 s each on one H100.", "single points in PBEsol, RPBE, optB86b-vdW, in our DFT code, 4 runs (107 to 108 atoms): 13 to 25 s each on one H100.", "relaxations of a reference crystal or molecule in each functional, in our DFT code, 8 runs (1 to 2 atoms): 6 to 20 s each on 8 vCPUs (AMD EPYC, Intel Xeon).", "a search for forms and paths with the learned potential PET-MAD-S 1.6, which only proposes structures (107 atoms): 942 s on 8 vCPUs (AMD EPYC).", "a stretch of the search for the lowest path, which is many r²SCAN relaxations and elastic bands, in our DFT code (107 atoms): 167 s on one H100.", "a search for single sites' forms with the learned potential PET-MAD-S 1.6, which only proposes structures, 2 runs (107 to 108 atoms): 105 to 306 s each on 4 vCPUs (AMD EPYC, Intel Xeon).", "r²SCAN relaxations of one site, in our DFT code, 2 runs (107 to 108 atoms): 28 to 144 s each on 8 vCPUs (AMD EPYC, AMD EPYC 9755)."]}